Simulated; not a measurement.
{"subject": "Diffusion of one W adatom on two layers of pseudomorphic W on Mo(110)", "series": ["Adatoms on two layers of pseudomorphic W on Mo(110), in which the adatom changes", "W adatoms on Mo(110), with a pseudomorphic cap beneath them, in which the cap changes"], "substrate": "The cell has Mo₄₈W₃₂ and one adatom, in 10.89 × 10.89 Å at 109°, and is 24.4 Å high. It was cut from the bcc crystal (a = 3.143 Å in r²SCAN+rVV10), with close-packed rows along x, and its lowest 32 atoms are held. The added element's arrangement is a chosen model, begun on the sites that continue the metal's own stacking, and wasn't compared with others, such as mixed, clustered or misfitted ones. The clean slab was relaxed in each semilocal method, also from one random shake, which found nothing lower by over 0.02 eV. No other reconstruction was tried, whatever the real face does.", "method": {"r²SCAN+rVV10": "Plane-wave PAW in the DFT code, with a cutoff of 450 eV (the middle of a smooth one), 3 × 3 k-points centred on Γ, Gaussian smearing of 0.15 eV extrapolated to zero, and a dipole correction. Sites and saddles were run without spin, unless a test of each found a lower magnetic state. Each site and saddle is converged to 0.03 eV/Å on DFT's own forces, and each saddle's DFT curvature along its path is negative or nearly zero, unless a doubt says otherwise. Forces had an SCF tolerance of 1e-6 eV an atom, which is looser than the default. Each energy had the default, and the program's search for lower electronic states.", "PBEsol": "Converged in the same way at its own lattice constant (-0.4%), with a cutoff of 420 eV. Its points began at r²SCAN+rVV10's, and it had no search of its own for other sites or paths.", "RPBE": "Converged in the same way at its own lattice constant (+1.0%), with a cutoff of 420 eV. Its points began at r²SCAN+rVV10's, and it had no search of its own for other sites or paths.", "search": "The learned potential PET-MAD-S v1.6.0 and then PET-OMat-S v1.0.0, corrected to this case's 9 r²SCAN+rVV10 points, proposed the structures. From 6 unlike places it found 1 site and traced 2 paths between sites, and 2 exchanges with one surface atom, of which DFT followed the lowest if it came within about 0.6 eV of the hops. Every energy here is DFT's, but which sites a saddle joins, and the stability of each point in other directions, rest on that corrected potential. An exchange that DFT didn't follow can still end far below the adatom's lowest site.", "left_out": "The energies have no zero-point or thermal part, and no spin–orbit coupling. The cell is neutral, and the surface has no defects but those named."}, "known_errors": ["No measurement on a strained, capped, alloyed or partly covered metal was compared. Against 87 measured barriers on flat faces, mostly of metals, r²SCAN+rVV10's median error is 26% (0.08 eV), more often too high than too low, which misses our mark of 20%. Between cases that share an adatom or a substrate and differ by over 0.1 eV, it has the right order in 169 of 186 pairs, with a mean error of 47% of the mean difference. The measurements have errors too, and those of different laboratories sometimes differ severalfold. On the 67 that all three have, the median errors are 25% in r²SCAN+rVV10, 26% in PBEsol and 19% in RPBE.", "Against 26 measured adsorption energies of metal atoms, nearly all on metals, r²SCAN+rVV10's median error is 26% (0.53 eV; always guessing the measured median gives 15%), and it binds too strongly in 21. That misses our mark of 10%.", "A harder search from other starts, begun on another potential, was made for 24 random cases of this sort. It changed none of 31 barriers by over 0.03 eV, and 2 more had a value in only one of the searches. Rearranged structures are only met by chance, and it met one over 0.1 eV below the usual search's lowest in 1 of those cases. In one its lowest site was 1.6 eV (20%) higher.", "In 15 random cases on flat metals, two more layers with a finer k-mesh and more vacuum changed barriers by a mean of 0.01 eV (2% of their mean size) and at most 0.03 eV, and adsorption energies by a mean of 0.04 eV (1% or less of their mean size) and at most 0.14 eV. In 1 case the larger cell gave no barrier. In one more the two cells' lowest sites were unlike structures, 2.8 eV apart.", "In 11 random cases on flat metals, a wider cell changed barriers by a mean of 0.01 eV (3% of their mean size) and at most 0.07 eV, and adsorption energies by a mean of 0.04 eV (1% of their mean size) and at most 0.11 eV. In one more the two cells' lowest sites were unlike structures, 1.1 eV apart."], "meanings": "An adsorption energy is from the clean slab and the free atom, and is negative where the atom binds. A barrier for hopping is the highest saddle on the lowest route that was found from the adatom's lowest site to a copy of it, less that site's energy. A structure counts as rearranged, and not as a site, if an atom of the slab has left its place, or if the adatom lies over 2 Å below where it would touch the slab from above (by covalent radii).", "energies_eV": {"barrier for hopping, in the easiest direction": {"r²SCAN+rVV10": 0.947, "PBEsol": 0.942, "RPBE": 0.903}, "adsorption energy": {"r²SCAN+rVV10": -6.814, "PBEsol": -7.517, "RPBE": -6.344}}, "agreement_between_methods": ["The barrier for hopping spans 0.044 eV among these 3 methods, or 5% of their mean size.", "The adsorption energy spans 1.173 eV among these 3 methods, or 17% of their mean size.", "They agree on the sign of each energy that more than one of them gives."], "rates_per_second": {"about": "At 25, 100, 250 and 400 °C, for crossing one copy of that saddle from the site that its barrier counts from, by transition-state theory with no tunnelling or recrossing. Every method takes r²SCAN+rVV10's prefactors, which treat the adatom alone, on a held slab, as a quantum harmonic oscillator. The prefactors haven't been checked against measurements, and an error of 0.1 eV in a barrier changes a rate 49-fold at 25 °C and 5.6-fold at 400 °C.", "hopping, in the easiest direction": {"prefactor": "1.6e12, 1.6e12, 1.6e12, 1.6e12 (from vibrations of 1.5, 3.7 and 5.8 THz at the site, and 3.5 and 5.9 THz across the saddle)", "r²SCAN+rVV10": "1.6e-4, 2.6e-1, 1.2e3, 1.3e5", "PBEsol": "1.9e-4, 3.0e-1, 1.3e3, 1.4e5", "RPBE": "8.7e-4, 1.0e0, 3.2e3, 2.8e5", "fastest_over_slowest": "5.5, 3.9, 2.7, 2.1"}}, "routes_in_r²SCAN+rVV10": {"barrier for hopping, in the easiest direction": "Routes of this height span the whole plane. On the corrected potential one of them has 1 move, of 2.7 Å, and advances by (-0.9, 2.6) Å."}, "sites_and_saddles_in_r²SCAN+rVV10": {"lowest site": {"place": "a long bridge (the lattice's own site)", "nearest_neighbours_A": "2 W at 2.44, 2 W at 2.77", "height_over_the_clean_slab's_outermost_atom_A": 1.84, "most_displaced_atom_of_the_slab": "W, by 0.13 Å", "adatom's_Bader_charge_e": -0.2, "adatom's_Hirshfeld_moment_muB": 0.0, "change_in_the_work_function_eV": -0.54, "atoms_around_the_adatom_A": "W 0.00 0.00 0.00; W -0.93 -1.32 -1.84; W 0.93 1.32 -1.84; W 1.78 -1.26 -1.72; W -1.78 1.26 -1.72; W 0.00 0.00 -4.03"}, "saddle of the hop": {"energy_over_the_lowest_site_eV": 0.947, "place": "a short bridge", "nearest_neighbours_A": "2 W at 2.39", "height_over_the_clean_slab's_outermost_atom_A": 1.88, "most_displaced_atom_of_the_slab": "W, by 0.12 Å", "adatom's_Bader_charge_e": -0.15, "adatom's_Hirshfeld_moment_muB": 0.0, "change_in_the_work_function_eV": -0.49, "adatom's_rough_share_of_the_motion_along_the_path": 0.94, "atoms_around_the_adatom_A": "W 0.00 0.00 0.00; W -1.45 -0.01 -1.90; W 1.45 0.01 -1.90; W -0.44 -2.50 -1.79; W 0.44 2.50 -1.79; W 2.29 -2.56 -1.84; W -2.29 2.56 -1.84"}}, "clean_surface": {"work_function_eV": {"r²SCAN+rVV10": 4.96, "PBEsol": 4.92, "RPBE": 4.67}, "top_layer's_d_band_centre_from_the_Fermi_level_eV": {"r²SCAN+rVV10": {"W": -0.01}}}, "free_atom": {"moment_muB": {"r²SCAN+rVV10": 6.0, "PBEsol": 6.0, "RPBE": 6.0}, "note": "Each is that method's lowest state, while the real atom has 4 unpaired electrons (by ASE's table)."}, "run_times": ["r²SCAN+rVV10 relaxation of a bulk metal in the DFT code (1 atoms): 9 s on 8 vCPUs (AMD EPYC).", "r²SCAN+rVV10 relaxation of a clean slab (80 atoms): 528 s on 16 vCPUs (AMD EPYC).", "search for sites and paths on the learned potential PET-MAD-S v1.6.0 (81 atoms): 165 s on 8 vCPUs (Intel Xeon).", "r²SCAN+rVV10 single points that steer the search in the DFT code, 3 runs (81 atoms): 57 to 455 s each on 16 vCPUs (AMD EPYC, AMD EPYC 9755, Intel Xeon 6975P-C).", "search for sites and paths on the learned potential PET-OMat-S v1.0.0, corrected to the DFT points so far, 3 runs (81 atoms): 92 to 227 s each on 8 vCPUs (AMD EPYC).", "r²SCAN+rVV10 points that settle a minimum, and its search for lower states, in the DFT code (81 atoms): 967 s on 16 vCPUs (AMD EPYC).", "r²SCAN+rVV10 points that settle a saddle, and its search for lower states, in the DFT code (81 atoms): 1,264 s on 16 vCPUs (Intel Xeon).", "r²SCAN+rVV10 single point of a clean slab, with the search for lower states, in the DFT code (80 atoms): 653 s on 16 vCPUs (AMD EPYC).", "r²SCAN+rVV10 states of a free atom in the DFT code (1 atoms): 31 s on 8 vCPUs (AMD EPYC).", "r²SCAN+rVV10 single points for the adatom's vibrations in the DFT code, 2 runs (81 atoms): 326 to 381 s each on 16 vCPUs (AMD EPYC, Intel Xeon).", "PBEsol relaxation of a bulk metal in the DFT code (1 atoms): 7 s on 8 vCPUs (AMD EPYC).", "PBEsol relaxation of a clean slab, 2 runs (80 atoms): 25 to 271 s each on 16 vCPUs (AMD EPYC).", "PBEsol single point of a clean slab, with the search for lower states, in the DFT code (80 atoms): 441 s on 16 vCPUs (AMD EPYC).", "PBEsol states of a free atom in the DFT code (1 atoms): 13 s on 8 vCPUs (AMD EPYC).", "PBEsol points that settle a minimum, and its search for lower states, in the DFT code (81 atoms): 926 s on 16 vCPUs (Intel Xeon).", "PBEsol points that settle a saddle, and its search for lower states, in the DFT code (81 atoms): 444 s on 16 vCPUs (AMD EPYC).", "RPBE relaxation of a bulk metal in the DFT code (1 atoms): 7 s on 8 vCPUs (AMD EPYC).", "RPBE relaxation of a clean slab, 2 runs (80 atoms): 27 to 314 s each on 16 vCPUs (AMD EPYC).", "RPBE single point of a clean slab, with the search for lower states, in the DFT code (80 atoms): 508 s on 16 vCPUs (AMD EPYC).", "RPBE states of a free atom in the DFT code (1 atoms): 13 s on 8 vCPUs (AMD EPYC).", "RPBE points that settle a minimum, and its search for lower states, in the DFT code (81 atoms): 480 s on 16 vCPUs (AMD EPYC).", "RPBE points that settle a saddle, and its search for lower states, in the DFT code (81 atoms): 737 s on 16 vCPUs (Intel Xeon)."]}